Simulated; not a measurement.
{"formula": "Cu2Al2SeS3", "space_group": "C2", "property": "point defect", "of": {"defect": "Cr on Cu's site"}, "method": {"name": "HSE06 supercell at one k-point, with the atoms held where r²SCAN left them after a search in PBEsol, and corrected for its size", "program": "VASP 6.6.1, with our DFT code for the band gap and the permittivities, and pydefect 0.10.1 for the correction", "known_error": "Twelve levels of V to Ni in five semiconductors, none an oxide or halide, lay 0.2 eV too near the valence band on average and up to 0.75."}, "notes": ["Charges from +3 to −3 were calculated, in a supercell of 48 atoms whose images lie 10.0 Å apart. There, at one mean-value k-point, away from Γ, VASP relaxed 39 defect structures with PBEsol, and then, with r²SCAN, the best at each charge that the defect held. A relaxation stops, often at its first step in the second functional, once it is predicted to gain under 4 meV more in the first or 8 meV in the second, and that gain is counted. One that runs out of steps may have up to 50 meV left. The size correction (after Kumagai and Oba) uses a static permittivity of 8.1 to 8.4 by axis.", "Where Cr has a partly filled d or f shell, its levels are less sure, since its structures and spins are r²SCAN's, and a hybrid too can misplace such a shell.", "Only the nearest neighbours are listed, so longer bonds may be left out.", "The remaining notes are on the crystal's structure and ground state.", "r²SCAN puts Cu's and Ag's filled d levels too high, so such a compound's gap is typically 0.6 to 1.1 eV too narrow, and can close."], "caution": "Some of these results are doubtful; see the notes after them.", "structure": {"cell": {"a": 11.871, "b": 5.365, "c": 5.369, "beta": 116.57}, "sites": [["Cu", "4c", 0.1321, 0, 0.8676], ["Al", "4c", 0.1274, 0.5205, 0.3839], ["Se", "2a", 0, 0.2625, 0], ["S", "2b", 0, 0.7578, 0.5], ["S", "4c", 0.2501, 0.2652, 0.7413]], "relaxed_in": "r²SCAN", "starting_structure": "a calculated one from the Open Quantum Materials Database"}, "values": {"host_band_gap_eV": 2.85, "stable_charges": [1, 0, -1], "transition_levels": [{"charges": "+1/0", "above_valence_band_eV": 0.95, "below_conduction_band_eV": 1.9}, {"charges": "0/-1", "above_valence_band_eV": 2.83, "below_conduction_band_eV": 0.02}]}, "ground_state": {"method": "r²SCAN", "program": "our DFT code", "energy_above_hull_meV_per_atom": 5, "magnetic_order": "none"}, "notes_on_the_results": {"notes": ["VASP then ran HSE06 on three of the defect's structures and on the perfect cell, with the atoms held. Those are the states that were stable in r²SCAN or might become so, and the hybrid hasn't tested any other charge. The valence-band top is the perfect cell's highest level, moved by r²SCAN's step from its k-point to the true top, and the gap of 2.8 eV is HSE06's by our DFT code.", "As the Fermi level rises through the gap, the defect's charge goes from +1 to 0, then −1. (+1/0) lies 0.95 eV above the valence-band top and 1.90 eV below the conduction-band bottom. (0/−1) lies 2.83 eV above the valence-band top and 0.02 eV below the conduction-band bottom.", "Counting from the valence-band top, the study from r²SCAN's energies, in the same gap, has (+1/0) at 1.08 eV; (0/−1) at 2.76 eV.", "At a charge of +1, with four unpaired electrons and 96% of the atoms' spin on one Cr, it has 3 S at 2.36 to 2.44 Å and 1 Se at 2.54 Å, where Cu had 3 S at 2.30 Å and 1 Se at 2.44 Å. At a charge of 0, with five unpaired electrons and 95% of the atoms' spin on one Cr, it has 3 S at 2.41 Å and 1 Se at 2.59 Å, where Cu had 3 S at 2.30 Å and 1 Se at 2.44 Å. At a charge of −1, with four unpaired electrons and 93% of the atoms' spin on one Cr, it has 3 S at 2.37 to 2.50 Å, 1 Se at 2.76 Å and 1 Al at 2.80 Å, where Cu had 3 S at 2.30 Å and 1 Se at 2.44 Å, and lies 0.5 Å off the site.", "The level (0/−1) lies so near the conduction-band bottom that the charge −1 may not be stable. HSE06 often makes so wide a gap too narrow, by a few tenths of an eV or, in the widest, by over 2 eV, so levels may lie further from one edge or both than is given, and one just inside the true gap may be missed."]}, "run_times": {"this_property": ["Our DFT code, r²SCAN single point (8 atoms, 60 k-points): 7 s on 4 vCPUs (AMD EPYC).", "Our DFT code, HSE06 single point with band energies (8 atoms, 60 k-points, bands at 2 k-points): 55 s on 16 vCPUs (AMD EPYC).", "Our DFT code, r²SCAN single point with band energies (8 atoms, 128 k-points, bands at 4 k-points): 12 s on 4 vCPUs (AMD EPYC).", "Our DFT code, r²SCAN DFPT Γ-point phonons, permittivity and Born charges with their ground state (8 atoms, 96 k-points, further k-points of its own for the field's response): 36 s on 16 vCPUs (AMD EPYC).", "pydefect, finite-size charge corrections, 42 runs: 2 to 3 s each on 4 vCPUs, summing to 91 s.", "Its runs, timed or not, include those on the perfect crystal, and the semilocal search for the defect's structures."]}}